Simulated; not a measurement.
{"formula": "CsTlSnCl6", "space_group": "P312", "property": "relaxed structure and formation energy", "method": {"name": "r²SCAN+rVV10", "program": "our DFT code"}, "notes": ["A learned potential took the relaxation's first steps, and DFT finished it. No distortion of lower symmetry was looked for, except any that an order of spins or orbitals brings, so the crystal may be unstable against one.", "The values with spin–orbit coupling rest on a further run, with no atom moved. All the others leave it out. In our tests on six compounds, our DFT code and VASP differed by 0.01 eV per atom on average in the coupling's effect on the formation energy.", "The hull is built from a list of measured and predicted phases of these elements, in the same method. Most of those were relaxed by a learned potential and then loosely by DFT, which in a few left the potential's cell as it was.", "Without spin–orbit coupling, which lowers free atoms of Tl, Pb, Bi and Po, the cohesive energy is too high.", "The formation energy is relative to bcc Cs, hcp Tl, grey Sn and Cl₂ molecules.", "Our list of phases has no other structure of this formula, so none was compared.", "Without spin–orbit coupling, the gap in r²SCAN+rVV10 of a halide of Tl or Pb is typically about 10% too narrow."], "values": {"formation_energy_eV_per_atom": -1.479, "energy_above_hull_meV_per_atom": 117, "cohesive_energy_eV_per_atom": 3.09, "band_gap_eV": 3.02, "gap_is_direct": false, "least_direct_gap_eV": 3.15, "density_g_per_cm3": 3.38, "volume_Å3_per_atom": 36.55, "magnetic_order": "none", "formation_energy_with_spin_orbit_eV_per_atom": -1.456, "band_gap_with_spin_orbit_eV": 3.01, "least_direct_gap_with_spin_orbit_eV": 3.13, "dimensions_of_bonding": 3, "is_polar": false, "nearest_neighbours_Å": {"Sn–Cl": 2.45, "Tl–Cl": 3.17, "Cs–Cl": 3.43}, "neighbours": {"Cs": "6 Cl at 3.43 Å [CsCl₆ octahedron, angles 75 to 98°]", "Tl": "6 Cl at 3.17 Å", "Sn": "6 Cl at 2.45 Å [SnCl₆ octahedron]", "Cl": "1 Sn at 2.45 Å, 1 Tl at 3.17 Å and 1 Cs at 3.43 Å"}, "lowest_mixture_of_other_formulas": [{"formula": "Cs2SnCl6", "space_group": "Fm-3m", "share_of_atoms": 0.5, "formation_energy_eV_per_atom": -1.883, "structure_is_from": "the Materials Project"}, {"formula": "Tl2SnCl6", "space_group": "Fm-3m", "share_of_atoms": 0.5, "formation_energy_eV_per_atom": -1.31, "structure_is_from": "the Materials Project"}], "energy_above_that_mixture_meV_per_atom": 117}, "structure": {"cell": {"a": 7.659, "c": 6.476}, "sites": [["Cs", "1a", 0, 0, 0], ["Tl", "1d", "1/3", "2/3", 0.5], ["Sn", "1f", "2/3", "1/3", 0.5], ["Cl", "6l", 0.4095, 0.0691, 0.7195]], "relaxed_in": "r²SCAN+rVV10", "before_relaxation": {"source": "a calculated one from the Alexandria database", "space_group": "P312", "cell": {"a": 7.746, "c": 6.961}, "sites": [["Cs", "1a", 0, 0, 0], ["Tl", "1d", "1/3", "2/3", 0.5], ["Sn", "1f", "2/3", "1/3", 0.5], ["Cl", "6l", 0.4077, 0.0703, 0.7066]]}}, "notes_on_the_results": {"notes": ["Through its 6 Cl, Tl shares edges with 3 Sn. Through its 6 Cl, Sn shares edges with 3 Tl. That count leaves out Cs.", "No moments survive from a start with parallel spins.", "The band gap is indirect, from a point near k = (0.33, 0.33, 0.25) to Γ. The least direct gap lies at a point near k = (0.33, 0.33, 0.36). Here k is in the reciprocal axes of the conventional cell."], "on_the_method": {"known_error": "On compounds with a large volume per atom in our tests, it missed measured formation enthalpies by 0.06 eV per atom and volumes by 1.7% on average. Its competing phases and elements may have used any of our builds. Put on one zero, their energies agreed within 0.13 meV per atom in nine of ten, but about one magnetic run in fifty ended in another state."}}, "run_times": {"relaxation_and_ground_state": ["The learned potential PET-MAD, first guess at the structure, which DFT may not use (9 atoms): 9 s on 4 vCPUs (AMD EPYC).", "Our DFT code, r²SCAN+rVV10 single point, 2 runs (9 atoms): 9 s (3×3×3 k-mesh) and 24 s (36 k-points, spin-polarised) on 4 vCPUs (Intel Xeon).", "Our DFT code, r²SCAN+rVV10 relaxation (9 atoms, 36 k-points, 6 steps): 33 s on 4 vCPUs (Intel Xeon).", "Our DFT code, r²SCAN+rVV10 relaxation (9 atoms, 150 k-points, 2 steps): 10 s on 16 vCPUs (Intel Xeon).", "Our DFT code, r²SCAN+rVV10 single point with band energies, 2 runs (9 atoms, 36 k-points): 14 s (bands at 11 k-points) and 21 s (bands at 34 k-points) on 4 vCPUs (Intel Xeon).", "Our DFT code, r²SCAN+rVV10+SOC single point with band energies (9 atoms, 3×3×3 k-mesh, bands at 12 k-points): 8 s on 16 vCPUs (Intel Xeon).", "Together these used 12 vCPU-minutes."]}}